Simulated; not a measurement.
{"formula": "KPuTiO6", "space_group": "P-31c", "property": "relaxed structure and formation energy", "method": {"name": "r²SCAN+U (U = 1 eV on Pu and 1.4 eV on Ti)", "program": "dft", "known_error": "On 18 oxides and halides of Np and Pu in our tests, each left out of the fit of its elements' energies, it missed measured formation enthalpies by 0.04 eV per atom on average, but, partly against estimated enthalpies, it put some halides 0.05 to 0.27 too low."}, "notes": ["A learned potential took the relaxation's first steps, and DFT finished it. No distortion of lower symmetry was looked for, except any that an order of spins or orbitals brings, so the crystal may be unstable against one.", "The values with spin–orbit coupling rest on a further run, with no atom moved and the spins started along c. All the others leave it out.", "The hull is built from a list of measured and predicted phases of these elements, in the same method. Most of those were relaxed by a learned potential and then loosely by DFT, which in a few left the potential's cell as it was.", "The energies of the metals with a U, and of O₂, F₂ and Cl₂, each have a shift that is fitted to measured formation enthalpies.", "The density takes Pu's mass number as 244.", "The formation energy is relative to bcc K, Pu's fitted energy, Ti's fitted energy and O₂'s fitted energy.", "Our list of phases has no other structure of this formula, so none was compared.", "The moments on plutonium are the spins alone, without the orbital moment, which opposes the spin and is usually as large or larger. The real moments on plutonium, and their order, may be quite different, or they may vanish.", "Plutonium has no stable isotope, so this crystal is radioactive.", "The formation energy isn't corrected for spin–orbit coupling.", "In our tests on NpO₂ and PuO₂, the gap in r²SCAN+U was 0.9 to 1.4 eV too narrow (against the measured gaps in McCleskey et al., J. Appl. Phys. 113, 013515, 2013).", "With spin–orbit coupling a gap in r²SCAN+U is usually too narrow, so it needn't be nearer the real one than the gap without.", "r²SCAN+U can choose the wrong magnetic order, or give one to a crystal that really has none."], "caution": "Some of these results are doubtful; see the notes after them.", "structure": {"cell": {"a": 5.346, "c": 11.67}, "sites": [["K", "2b", 0, 0, 0], ["Pu", "2c", "1/3", "2/3", 0.25], ["Ti", "2d", "2/3", "1/3", 0.25], ["O", "12i", 0.0037, 0.3806, 0.6589]], "relaxed_in": "r²SCAN+U (U = 1 eV on Pu and 1.4 eV on Ti)", "before_relaxation": {"source": "a calculated one from the Alexandria database", "space_group": "P-31c", "cell": {"a": 5.39, "c": 11.887}, "sites": [["K", "2b", 0, 0, 0], ["Pu", "2c", "1/3", "2/3", 0.25], ["Ti", "2d", "2/3", "1/3", 0.25], ["O", "12i", 0.0037, 0.3823, 0.6594]]}}, "values": {"formation_energy_eV_per_atom": -2.562, "energy_above_hull_meV_per_atom": 134, "band_gap_eV": 1.99, "gap_is_direct": false, "least_direct_gap_eV": 2.02, "density_g_per_cm3": 4.91, "volume_Å3_per_atom": 16.05, "magnetic_order": "ferromagnetic", "kind_of_order_is_decided_in_this_method": false, "net_moment_μB_per_formula_unit": 1.0, "band_gap_with_spin_orbit_eV": 1.63, "dimensions_of_bonding": 3, "is_polar": false, "nearest_neighbours_Å": {"Ti–O": 1.97, "Pu–O": 2.0, "K–O": 2.75}, "neighbours": {"K": "6 O at 2.75 Å [KO₆ octahedron, angles 79 to 101°]", "Pu": "6 O at 2.00 Å [PuO₆ octahedron, angles 77 to 96°]", "Ti": "6 O at 1.97 Å [TiO₆ octahedron, angles 78 to 96°]", "O": "1 Ti at 1.97 Å, 1 Pu at 2.00 Å and 1 K at 2.75 Å"}, "shortest_distances_of_other_pairs_Å": {"Pu–Ti": 3.09}, "lowest_mixture_of_other_formulas": [{"formula": "K2Pu2O7", "space_group": "P-1", "share_of_atoms": 0.407, "formation_energy_eV_per_atom": -2.598, "structure_is_by_analogy": true}, {"formula": "K2Ti6O13", "space_group": "C2/m", "share_of_atoms": 0.389, "formation_energy_eV_per_atom": -3.176, "structure_is_from": "the Materials Project"}, {"formula": "PuO2", "space_group": "Fm-3m", "share_of_atoms": 0.111, "formation_energy_eV_per_atom": -3.613, "structure_is_from": "the Materials Project"}, {"formula": "O2", "share_of_atoms": 0.093}], "energy_above_that_mixture_meV_per_atom": 134}, "notes_on_the_results": {"notes": ["The lowest orders that were compared lie within 1 meV per magnetic atom of each other, so in this method the crystal would order only below about 10 K, if at all, unless other pairs of spins couple more strongly.", "Through its 6 O, Pu shares edges with 3 Ti. Through its 6 O, Ti shares edges with 3 Pu. That count leaves out K.", "The magnetic order is undecided, since the lowest states are too close to rank with confidence.", "The gap depends on the order: in r²SCAN+U and on the same k-points, another state, with opposed spins and no net moment, has a gap that is 0.06 eV wider.", "Occupations of the f and d shells' natural orbitals, out of 1 for each spin, with U = 1 eV on Pu and 1.4 eV on Ti: Pu, majority 0.99, 0.53, 0.50 × 2, 0.21 × 3 and minority 0.39, 0.34 × 2, 0.19 × 3, 0.03; Ti, 0.30 × 2, 0.18 × 2, 0.14 in both spins. These 5f orbitals are found without spin–orbit coupling, which would mix them, so the real states are combinations of them.", "The electrons with a U may settle in several states, and this is the lowest that a search found in this cell.", "The band gap is indirect, from Γ to M. Both edges of the gap belong to the majority spin. The least direct gap within one spin lies at Γ."]}, "run_times": {"relaxation_and_ground_state": ["The learned potential PET-OMat, first guess at the structure, which DFT may not use (18 atoms): 8 s on 4 vCPUs (Intel Xeon).", "r²SCAN+U single point, 9 runs (18 atoms): from 17 s (48 k-points, light settings) to 46 s (48 k-points, spin-polarised) on 4 vCPUs (Intel Xeon), summing to 4.3 min.", "r²SCAN+U single point, 7 runs (spin-polarised): from 26 s (18 atoms, 196 k-points) to 45 s (36 atoms, 36 k-points, light settings) on 16 vCPUs (Intel Xeon), summing to 4.6 min.", "r²SCAN+U search for the lowest filling of the orbitals, 2 runs (18 atoms, 12 k-points, spin-polarised, light settings): 12 s to 2.1 min each on 4 vCPUs (Intel Xeon).", "r²SCAN+U relaxation (18 atoms, 48 k-points, spin-polarised, 5 steps): 49 s on 16 vCPUs (Intel Xeon).", "r²SCAN+U single point with band energies, 2 runs (18 atoms, 196 k-points, spin-polarised): 31 s (bands at 37 k-points) and 57 s (bands at 9 k-points) on 16 vCPUs (Intel Xeon).", "r²SCAN+U single point with band energies (18 atoms, 32 k-points, bands at 11 k-points, spin-polarised): 30 s on 4 vCPUs (Intel Xeon).", "r²SCAN+U+SOC single point with band energies, 2 runs (18 atoms, 32 k-points): 1.8 min (bands at 11 k-points) and 10 min (with a search for the band edges over many further k-points) on 16 vCPUs (Intel Xeon).", "Together these used 5.5 vCPU-hours."]}}